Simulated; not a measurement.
{"film": "amorphous In–Ga–Zn oxide (In:Ga:Zn = 3:2:1)", "defect": "one H in an oxygen vacancy", "method": "Plane-wave PAW DFT in VASP 6.6.1, with the potentials In_d, Ga_d_GW, Zn, O and H, at 450 eV, in a periodic amorphous cell of about 72 metal atoms, made self-consistent at the one k-point (¼, ¼, ¼). Each run begins with a rough one in PBEsol, which in a charged cell gives a BRMIX warning, as it starts from neutral atoms. Every run is a single point at a structure that r²SCAN relaxed in our DFT code, in a cell that a learned potential had quenched. A defect's structure is a minimum from a search about one site. It needn't be the lowest there, nor its charge the stable one. The cell has one defect for about 100 O, and a uniform background cancels any charge. Its O are matched to the perfect film's by the least movement, which also names any vacant site, and a distance from the defect is from the nearest of that site and its H. r²SCAN and LAK are meta-GGAs, and HSE06 is a screened hybrid. A shift is a core electron's binding energy, as XPS sees it, less its element's mean in the perfect cell. An initial-state shift has no hole, and is that of the depth of r²SCAN's 1s level, for the metals too. A shift with the hole comes from the cost in total energy of taking an electron from one atom's O 1s, In 3d, Ga 2p or Zn 2p shell and out of the cell, while the valence electrons relax, without spin, and the atoms and the other core electrons are held. That cost less the 1s level's depth is set against its mean over eight O, or two atoms of that metal, drawn at random from the perfect cell, and the difference is added to the initial-state shift. A defect's cell is aligned with the perfect one on the levels of the half of the atoms that lie furthest from the defect. The atoms described are any hydroxyl's O, the nearest metal to any H on metal and, where electrons are trapped, the nearby metal or pair of metals whose spheres gain most s electrons in r²SCAN. Beside an H, those must also match the metals that hold the electrons in our DFT code. If that leaves no O or no metal, the most changed one is added, which is that within 4 Å whose 1s level the defect moves most, up or down. In, Ga and Zn count as bonded to O within 2.65, 2.35 and 2.5 Å, and to H within 2.45, 2.2 and 2.25, and H to O within 1.3.", "film's_making": "The film is modelled by 8 cubic, periodic and stoichiometric cells of 174 atoms, with no surface and no hydrogen of their own. A learned potential cooled each from a melt, at 10 K/ps from 1,900 to 700 K, at no pressure. r²SCAN relaxed the cells to zero pressure, though a cube keeps a shear stress of about 1 GPa, and aged them: it put a vacancy (neutral, and +2) or a proton at each O, or a hydride beside each metal atom, relaxed, undid that and relaxed again, and kept any form that was over 0.04 eV lower with no O–O or metal–metal bond. A wider search can still find lower ones. A sputtered or ALD film isn't made so, and its structure may differ.", "known_errors": "An initial-state shift can have the wrong sign beside a defect: in our first 450 or so defects, r²SCAN's hole added 0.4 to 1.0 eV at a hydroxyl, and took 0.3 to 1.0 eV from a metal with trapped electrons, 0.2 ± 0.1 from a hydride's metal and 0.1 ± 0.2 from an O beside a vacancy. Beside a charged defect that was alone, with no free carriers, the shifts would be roughly 0.2 eV higher for each positive charge and lower for each negative one, which can be 100% of them, and that isn't added. The few drawn atoms leave the zero of the shifts with a hole unsure by about 0.04 eV, or 8% of a shift of 0.5 eV. In five defects' cells, a cutoff of 600 eV or four k-points moved r²SCAN's shifts by at most 0.01 eV, or 2% of their mean size. Between gases, such shifts were within about 5% of those of PySCF with all electrons, though each metal had only two or three gases. No larger cell was tried, and no second code has repeated a film.", "lab_check": "Against hydroxyls' measured O 1s shifts in eight crystalline hydroxides and oxyhydroxides, r²SCAN's were 14% (0.16 eV) off on average, mostly too small, which passes our bar of 25%. LAK's and HSE06's were 12% off. In amorphous InGaZnO₄, ZnGa₂O₄ and ZnAl₂O₄, seven separations of O 1s from a metal's line, less the same in that metal's own oxide, were 92% (0.23 eV) off in r²SCAN, which misses that bar, though the sources themselves scatter by 0.1 to 0.3 eV. The shifts of metal–metal bonds in GaSe and InSe had the right sign and were 33% too small, but are too few for a test. No shift at a vacancy or a hydride was checked.", "series": "XPS shifts: single H atoms in oxygen vacancies in amorphous In–Ga–Zn oxide (In:Ga:Zn = 3:2:1)", "cell": {"name": "cell 7, site 111", "atoms_with_no_defect": "In36 Ga24 Zn12 O102", "side_Å": 13.07, "film's_density_g/cm³": 6.15}, "charge": "+1", "hydrogen_is": "H on metal", "metals_about_the_vacant_site_in_the_perfect_film": "In2Ga", "atoms_within_4_Å_of_the_defect_or_described_below,_by_their_numbers_in_this_cell,_xyz_in_Å": "the vacant site: -0.05 -0.07 0.08; H 173: 0.00 0.00 0.00; Ga 38: 0.03 1.69 -0.46; In 19: 0.17 -1.26 -1.75; In 22: 0.11 0.23 2.35; O 155: -0.33 0.85 -2.26; O 162: 0.88 2.02 1.32; O 141: 1.82 -2.14 -0.40; O 140: 2.20 -0.08 1.88; O 116: -2.44 -1.62 0.59; O 100: 0.16 -1.91 2.47; O 90: -1.47 2.78 0.01; O 157: -1.96 0.78 2.46; O 113: -1.84 -1.41 -2.30; O 91: 1.20 2.82 -1.32; In 0: 2.30 -2.13 1.83; Ga 39: 2.95 1.63 1.52; Ga 44: -3.06 -2.01 -1.10; In 13: -1.56 -3.11 1.82; O 152: 1.68 -1.36 -3.22", "atoms": [{"line": "O 1s of atom 155", "is": "the most changed O within 4 Å", "neighbours_(and_how_many_O_each_metal_has)": "Ga at 2.02 Å (4 O), In at 2.17 Å (6 O), In at 2.23 Å (6 O), In at 2.23 Å (5 O)", "from_the_defect_Å": 2.44, "in_the_perfect_film": "Ga at 2.07 Å (5 O), In at 2.13 Å (6 O), In at 2.16 Å (6 O), In at 2.27 Å (6 O)", "moved_from_there_Å": 0.1, "initial-state_shift_in_r²SCAN_eV": -0.21, "of_which_the_change_from_the_perfect_film_eV": 0.42, "shift_with_the_hole_eV": {"r²SCAN": -0.39, "LAK": -0.4, "HSE06": -0.4}}, {"line": "Ga 2p of atom 38", "is": "the nearest metal to an H on metal", "neighbours": "O at 1.84, 1.92, 2.00 and 2.02 Å; H at 1.75 Å; nearest metal In at 3.04 Å", "from_the_defect_Å": 1.75, "in_the_perfect_film": "O at 1.85, 1.85, 1.94, 2.07 and 2.07 Å; nearest metal In at 3.05 Å", "moved_from_there_Å": 0.01, "initial-state_shift_in_r²SCAN_eV": 0.17, "of_which_the_change_from_the_perfect_film_eV": 0.6, "shift_with_the_hole_eV": {"r²SCAN": -0.07, "LAK": -0.05, "HSE06": -0.09}}], "other_atoms_within_4_Å": {"columns": "the atom (and its neighbours), its distance from the defect in Å, its initial-state shift in r²SCAN, and the change in that from the perfect film, in eV", "rows": ["In 19 (5 O and 1 H, was 6 O) 2.16 0.71 0.61", "In 22 (5 O and 1 H, was 6 O) 2.30 0.07 0.56", "O 162 (In2Ga2) 2.57 0.19 0.37", "O 141 (In3Ga) 2.83 0.97 0.34", "O 140 (In2Ga) 2.88 -0.47 0.33", "O 116 (In2Ga) 2.91 -0.18 0.15", "O 100 (In4) 3.02 0.26 0.18", "O 90 (In2GaZn) 3.15 0.23 0.11", "O 157 (In3Zn) 3.17 -0.27 0.15", "O 113 (In2Ga) 3.27 -0.17 0.23", "O 91 (In2Ga) 3.34 -0.80 0.12", "In 0 (6 O) 3.59 0.04 0.13", "Ga 39 (5 O) 3.70 -0.09 0.15", "Ga 44 (4 O) 3.77 -0.36 0.10", "In 13 (5 O) 3.82 0.14 0.09", "O 152 (In3Zn) 3.88 0.16 0.04"]}, "initial-state_shifts_in_r²SCAN_of_the_cell's_101_O": {"mean_change_from_the_perfect_film_of_the_11_within_4_Å_eV": 0.22, "greatest_eV": {"here": 0.97, "at_the_same_sites_in_the_perfect_film": 0.69}, "number_over_+0.8_eV": {"here": 1, "at_the_same_sites_in_the_perfect_film": 0}}, "rough_addition_to_the_shifts_beside_the_defect_if_it_were_alone,_with_no_background_or_free_carriers,_as_a_point_charge_in_the_film's_calculated_static_permittivity_eV": 0.18, "mean_seconds_for_one_hole_on_16_vCPUs,_with_the_last_two_starting_from_r²SCAN's_orbitals": {"the start in PBEsol": 303, "r²SCAN": 466, "LAK": 698, "HSE06": 3486}, "run_times": ["r²SCAN ground state, with core levels and field gradients, in VASP, 2 runs (174 atoms): 694 to 1,096 s each on 16 vCPUs (Intel Xeon).", "single points with a core hole in r²SCAN, then LAK, then HSE06, in VASP, 2 runs (174 atoms): 4,760 to 5,147 s each on 16 vCPUs (AMD EPYC).", "LAK ground state, with core levels and field gradients, in VASP (174 atoms): 867 s on 16 vCPUs (Intel Xeon).", "HSE06 ground state, with core levels and field gradients, in VASP (174 atoms): 3,301 s on 16 vCPUs (AMD EPYC)."]}